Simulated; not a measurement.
{"formula": "GaS", "space_group": "P6_3/mmc", "property": "core-level shift in X-ray photoemission", "of": {"line": "Ga 2p", "reference": "gallium, in space group 64"}, "method": {"name": "r²SCAN without spin–orbit coupling, with a core electron taken out of one atom in a supercell of 72 atoms, and the valence electrons relaxed (ΔSCF). Our own script subtracts the reference crystal's result", "program": "VASP 6.6.1, with our DFT code and pydefect 0.10.1 for a charged supercell's images", "known_error": "In our tests on 31 lines of mostly covalent crystals with a gap and no oxygen or halogen, it missed the measured shifts by 0.3 eV on average, usually too high, and by about 0.9 in diamond, AlN and ZnS, while in ionic oxides most shifts were about 1 eV too high."}, "notes": ["The hole leaves the supercell charged. The screening part includes a correction of +0.27 eV for its periodic images, with the electrons' permittivity of 4.8 to 6.4 that our DFT code gives in r²SCAN.", "Counted from the valence band's top, as the known error's measurements of such crystals are too, a shift tells as much of that top as of the atom's charge. Counted from the Fermi level, as most spectra are, the line would lie higher by up to that top's real distance from the conduction band. The top is r²SCAN's, whose error differs between kinds of state, so a small shift between two crystals with unlike tops may be the functional's.", "A positive shift is a higher binding energy than the reference's. The initial-state part is from the level's depth in the ground state, and the screening part is positive where the hole is screened less well than in the reference. Satellites, vibrations and surfaces are left out.", "The level's depth is from the crystal's own cell, and the screening part from two runs of the supercell with the same settings, with the hole and without. There the hole's atom is a species of its own, and the others may have softer PAW files.", "The reference was calculated at its measured structure.", "The remaining notes are on the crystal's structure and ground state.", "The gap in r²SCAN+rVV10 is typically 20 to 30% too narrow, by our tests."], "values": {"binding_energy_from_the_valence_band_top_eV": 1117.07, "binding_energy_shift_eV": 0.67, "initial_state_part_eV": -0.37, "screening_part_eV": 1.05, "counted_from": "the valence band's top", "reference_counted_from": "the Fermi level"}, "structure": {"cell": {"a": 3.579, "c": 15.565}, "sites": [["Ga", "4f", "1/3", "2/3", 0.1717], ["S", "4f", "1/3", "2/3", 0.6029]], "relaxed_in": "r²SCAN+rVV10", "starting_structure": "a measured one from the Crystallography Open Database"}, "ground_state": {"method": "r²SCAN+rVV10", "program": "our DFT code", "energy_above_hull_meV_per_atom": 0, "magnetic_order": "none"}, "run_times": {"this_property": ["Our DFT code, r²SCAN DFPT permittivity and Born charges with their ground state (8 atoms, 128 k-points, 128-point k-mesh for the field's response in a reduced basis): 52 s on 16 vCPUs (Intel Xeon).", "pydefect, image-charge correction: 1 s on 4 vCPUs (AMD EPYC).", "Its runs, timed or not, include those on its reference."]}}